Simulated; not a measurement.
{"material": "amorphous SiO₂/largely crystalline HfO₂ with an oxide layer of P", "family": "dipole layers between amorphous silica and largely crystalline hafnia", "design": {"dopant": "P", "codopant": null, "share": 50}, "added_cations_1e14_per_cm2": {"P": 7.26}, "method": "Learned potentials made this structure. NEP89 quenched the two films, and PET-MAD relaxed them, and then, with every mass set to 25 u, melted the middle of the stack at 5000 K, held it at 3200 K for 4.5 ps, cooled it to 1400 K in 9 ps and then to 100 K, and relaxed it. r²SCAN at 500 eV (PAW, Γ point, dipole correction) then relaxed it for up to 12 steps, towards 0.12 eV/Å. Atoms tagged 0 stayed where the potentials put them, and those tagged 2 moved as one body. The undoped stacks' and crystalline oxides' values were calculated beforehand in the DFT code, with the same PAW files. A threshold shift is the vacuum step of a blank, which is the same stack with a layer of HfO₂, less this stack's. In trials with P alone, no chain of bonds joined the silica to the hafnia in 3 of 16 cells. The shift of such a cell is that of two separate faces with the oxide between them, and not of a bonded gate stack.", "check_against_measurements": "This method missed its check: for six elements, differences between mean shifts were 0.32 V off, where 0.25 was allowed and predicting no change gives 0.44. That supports a large change's direction, and not its size. The other quantities are unchecked. No measured shift was compared for P.", "limits": "There is no silicon channel, gate metal or fixed charge, and the layer was put at the interface by hand. The potentials have no explicit long-range electrostatics. PET-MAD's energies favour large dipoles more than r²SCAN's do, so it probably exaggerates differences between layers. The slab's free faces can set its gap. The melt's height is fixed by an assumed volume for each oxide, which the added thickness mostly repeats.", "note": "This is one small glass. Its step scatters from glass to glass by 0.6 to 1.2 V, depending on the layer, so only the mean of many is a prediction. A state's shares are as the DFT code divides it among the atoms, and another division would give other shares.", "zero_of_the_shifts": "The blank only adds HfO₂ to HfO₂, which should shift nothing, yet its vacuum step lies 0.26 ± 0.05 V from that of the stack with no layer, for an unknown cause. So the zero of these shifts is unsure by about that much, and those from the blank were mostly more negative than the measured ones.", "threshold_shift_of_all_cells_V": {"mean": -0.386, "standard_error": 0.126, "cells": 123, "mean_from_the_stack_with_no_layer": -0.117}, "r2SCAN": {"vacuum_step_hafnia_less_silica_eV": -0.323, "slab_gap_eV": 4.069, "highest_filled_state_shares": {"O": 0.95, "Si": 0.0, "Hf": 0.04, "P": 0.0}, "lowest_empty_state_shares": {"O": 0.36, "Si": 0.0, "Hf": 0.63, "P": 0.0}, "threshold_shift_V": -1.518, "largest_force_left_eV_per_angstrom": 0.106, "dopants": {"P": {"effective_coordination_number": 3.87, "oxygen_bond_angstrom": 1.537, "share_of_its_oxygens_on_Si": 0.14, "share_of_its_oxygens_on_Hf": 0.72}}, "Si_O_Si_bridges": 43, "oxygens_on_one_Si": 9, "O_O_bonds": 0}, "structure_from_the_learned_potentials": {"cell_angstrom": [10.5, 10.5, 31.0], "elements": "O Si O Si O O Si Si O Si O Si O O O O Si O O O O Si Si O O O Si O O O O O Si O O O O Si O O O O Si O O Si Si Si O O O Si O O Si O O O O O O Si Si O O O O O Si Si Si Si O Hf O O Hf O O O Hf Hf O O O Hf O Hf O Hf O O Hf O O O O Hf O O O O O Hf Hf O O Hf Hf O O Hf Hf O Hf O O Hf O O O O O O O O Hf O Hf O Hf O O O O O O Hf O O O Hf Hf Hf O O O P O P O O O O O O O O O O P P O P P O O P O P O O", "tags": "0011100001111100010101111001100101010111011010111111001101100000000000111122222221121211112122221211111121212222222221211112222111221212111121111111111111111111111111111111", "positions_angstrom": [[10.264, 2.8, 5.757], [2.263, 7.018, 7.301], [8.079, 8.425, 13.532], [0.181, 0.198, 12.888], [3.865, 7.608, 11.011], [3.798, 2.827, 8.546], [10.419, 5.594, 7.796], [8.931, 3.667, 6.265], [3.517, 6.931, 6.298], [6.148, 6.919, 11.55], [6.205, 2.995, 9.941], [4.576, 2.858, 10.055], [7.608, 6.521, 12.048], [3.236, 9.98, 10.257], [2.628, 7.058, 8.882], [5.298, 7.05, 8.122], [6.586, 6.3, 8.714], [0.851, 0.295, 11.358], [7.691, 7.498, 8.779], [7.565, 2.682, 12.332], [1.378, 5.684, 7.118], [1.919, 2.474, 13.732], [4.326, 9.156, 11.128], [8.904, 2.506, 10.136], [8.503, 9.596, 9.197], [4.754, 1.205, 6.605], [3.985, 2.627, 6.942], [7.063, 0.672, 10.673], [3.284, 1.629, 13.639], [5.816, 10.239, 8.575], [1.142, 0.468, 6.387], [6.016, 8.749, 10.743], [9.658, 3.0, 8.827], [4.384, 9.923, 12.519], [2.437, 2.69, 6.393], [1.849, 3.462, 12.44], [10.167, 6.987, 8.573], [8.895, 7.43, 12.462], [3.847, 4.142, 10.702], [5.833, 1.187, 13.603], [7.506, 3.908, 5.479], [1.354, 8.298, 10.792], [6.966, 9.92, 9.696], [3.308, 9.922, 7.697], [9.084, 0.384, 12.832], [5.055, 7.336, 6.535], [1.593, 9.833, 10.321], [9.096, 8.01, 9.372], [6.049, 5.988, 10.233], [0.739, 9.411, 13.644], [9.254, 8.016, 10.965], [2.799, 4.594, 11.832], [1.452, 8.335, 6.793], [1.031, 9.946, 8.793], [2.394, 7.126, 10.459], [4.397, 1.71, 11.228], [5.306, 8.948, 6.311], [1.93, 5.763, 11.142], [4.33, 6.299, 15.191], [5.923, 6.235, 5.669], [10.247, 4.506, 8.979], [1.723, 9.815, 7.372], [6.281, 4.722, 6.24], [6.855, 5.044, 7.73], [4.933, 3.802, 6.312], [8.547, 2.899, 7.648], [9.44, 5.187, 6.575], [0.447, 2.175, 8.242], [0.943, 2.064, 6.672], [4.836, 10.209, 7.269], [4.5, 1.051, 12.748], [7.433, 2.274, 10.803], [0.455, 10.197, 21.748], [0.908, 7.644, 14.609], [0.669, 6.444, 25.457], [0.664, 8.886, 25.519], [9.418, 2.498, 25.096], [2.414, 6.494, 23.499], [4.164, 6.443, 25.456], [2.416, 1.246, 23.515], [2.414, 7.74, 25.088], [7.754, 1.402, 13.906], [0.45, 2.508, 21.961], [9.415, 9.218, 23.706], [1.787, 4.876, 17.099], [5.917, 2.498, 25.096], [4.339, 2.865, 21.984], [5.808, 1.66, 21.429], [2.92, 8.438, 21.345], [3.246, 6.435, 17.301], [5.912, 6.498, 23.498], [9.278, 4.749, 19.78], [0.668, 5.081, 23.981], [2.415, 3.964, 23.699], [7.666, 8.886, 25.521], [0.666, 3.643, 25.515], [7.983, 7.539, 20.994], [9.415, 7.742, 25.089], [7.626, 0.252, 21.795], [4.553, 0.147, 21.643], [5.574, 8.258, 20.459], [9.541, 8.237, 15.574], [4.137, 5.688, 21.801], [2.433, 6.591, 21.169], [4.166, 10.333, 23.997], [7.952, 2.689, 20.535], [9.418, 6.494, 23.502], [9.519, 1.271, 21.339], [7.667, 10.334, 23.999], [5.917, 3.969, 23.702], [7.667, 1.201, 25.474], [2.416, 2.496, 25.097], [0.666, 10.333, 23.998], [9.419, 3.964, 23.697], [7.669, 5.08, 23.978], [0.669, 1.199, 25.473], [4.164, 8.884, 25.517], [7.275, 9.139, 20.036], [4.167, 1.198, 25.472], [6.049, 5.182, 19.745], [7.876, 10.207, 15.22], [10.093, 2.295, 19.558], [2.481, 1.135, 20.38], [5.917, 9.222, 23.709], [7.669, 3.643, 25.512], [5.916, 1.25, 23.515], [5.915, 7.74, 25.088], [6.565, 0.514, 19.369], [9.373, 6.112, 21.362], [8.176, 2.658, 15.504], [4.165, 5.08, 23.98], [2.415, 9.219, 23.706], [7.651, 5.231, 21.947], [9.417, 1.245, 23.516], [9.409, 9.867, 19.99], [7.664, 6.446, 25.452], [2.749, 6.55, 19.235], [2.409, 2.376, 21.792], [0.762, 5.421, 21.827], [4.332, 0.243, 18.42], [4.165, 3.641, 25.513], [5.987, 4.198, 18.077], [3.357, 9.895, 20.112], [6.0, 6.396, 21.251], [8.357, 3.268, 17.982], [5.279, 6.983, 12.927], [2.779, 7.402, 13.514], [1.076, 4.434, 15.866], [7.363, 8.243, 18.206], [0.268, 9.266, 20.465], [0.184, 7.781, 20.86], [6.97, 5.886, 17.24], [0.63, 1.549, 13.683], [5.929, 2.017, 17.299], [5.162, 2.446, 19.524], [3.705, 5.116, 13.085], [10.153, 6.836, 13.145], [4.363, 4.727, 17.402], [5.085, 7.566, 17.408], [9.906, 1.412, 16.953], [8.214, 8.742, 15.069], [9.216, 2.648, 16.631], [7.025, 7.91, 15.756], [6.572, 7.361, 17.207], [3.973, 6.506, 13.774], [1.83, 3.24, 15.182], [0.845, 5.495, 14.841], [5.465, 1.267, 18.521], [1.991, 7.579, 16.263], [8.962, 3.292, 19.495], [10.131, 3.91, 16.326], [1.37, 9.478, 19.464]]}, "structure_after_r2SCAN": {"cell_angstrom": [10.5, 10.5, 31.0], "elements": "O Si O Si O O Si Si O Si O Si O O O O Si O O O O Si Si O O O Si O O O O O Si O O O O Si O O O O Si O O Si Si Si O O O Si O O Si O O O O O O Si Si O O O O O Si Si Si Si O Hf O O Hf O O O Hf Hf O O O Hf O Hf O Hf O O Hf O O O O Hf O O O O O Hf Hf O O Hf Hf O O Hf Hf O Hf O O Hf O O O O O O O O Hf O Hf O Hf O O O O O O Hf O O O Hf Hf Hf O O O P O P O O O O O O O O O O P P O P P O O P O P O O", "tags": "0011100001111100010101111001100101010111011010111111001101100000000000111122222221121211112122221211111121212222222221211112222111221212111121111111111111111111111111111111", "positions_angstrom": [[10.264, 2.8, 5.757], [2.263, 7.018, 7.301], [8.407, 8.742, 13.302], [0.342, 0.446, 12.802], [3.987, 7.693, 10.872], [3.798, 2.827, 8.546], [10.419, 5.594, 7.796], [8.931, 3.667, 6.265], [3.517, 6.931, 6.298], [6.389, 7.098, 11.446], [6.274, 2.988, 9.793], [4.654, 2.906, 10.008], [7.855, 6.722, 11.929], [3.334, 10.089, 10.214], [2.628, 7.058, 8.882], [5.298, 7.05, 8.122], [6.586, 6.3, 8.714], [0.997, 0.492, 11.268], [7.691, 7.498, 8.779], [7.52, 2.828, 12.233], [1.378, 5.684, 7.118], [2.192, 2.566, 13.691], [4.427, 9.228, 11.051], [8.953, 2.489, 10.138], [8.507, 9.64, 8.984], [4.754, 1.205, 6.605], [3.985, 2.627, 6.942], [7.133, 0.692, 10.627], [3.469, 1.605, 13.636], [5.816, 10.239, 8.575], [1.142, 0.468, 6.387], [6.164, 8.782, 10.673], [9.658, 3.0, 8.827], [4.584, 9.985, 12.43], [2.437, 2.69, 6.393], [2.184, 3.532, 12.394], [10.167, 6.987, 8.573], [9.152, 7.635, 12.316], [4.009, 4.26, 10.585], [6.024, 1.226, 13.582], [7.506, 3.908, 5.479], [1.491, 8.414, 10.834], [7.033, 9.966, 9.622], [3.308, 9.922, 7.697], [9.26, 0.728, 12.702], [5.055, 7.336, 6.535], [1.686, 9.931, 10.3], [9.117, 8.082, 9.259], [6.159, 6.023, 10.257], [0.893, 9.628, 13.509], [9.423, 8.252, 10.818], [3.028, 4.72, 11.767], [1.452, 8.335, 6.793], [1.031, 9.946, 8.793], [2.478, 7.215, 10.459], [4.529, 1.815, 11.232], [5.306, 8.948, 6.311], [2.059, 5.848, 11.158], [4.631, 6.532, 15.002], [5.923, 6.235, 5.669], [10.247, 4.506, 8.979], [1.723, 9.815, 7.372], [6.281, 4.722, 6.24], [6.855, 5.044, 7.73], [4.933, 3.802, 6.312], [8.547, 2.899, 7.648], [9.44, 5.187, 6.575], [0.447, 2.175, 8.242], [0.943, 2.064, 6.672], [4.836, 10.209, 7.269], [4.695, 1.1, 12.724], [7.454, 2.306, 10.741], [1.263, 10.535, 21.283], [1.175, 7.861, 14.457], [1.488, 6.813, 25.002], [1.483, 9.255, 25.064], [10.238, 2.867, 24.641], [3.234, 6.862, 23.044], [4.984, 6.812, 25.001], [3.235, 1.615, 23.06], [3.234, 8.108, 24.633], [7.926, 1.645, 13.841], [1.237, 2.831, 21.444], [10.235, 9.587, 23.251], [2.203, 5.132, 16.904], [6.737, 2.867, 24.642], [5.148, 3.225, 21.513], [6.617, 2.035, 20.993], [3.729, 8.785, 20.945], [3.686, 6.676, 16.999], [6.732, 6.866, 23.043], [9.984, 5.07, 19.346], [1.487, 5.449, 23.526], [3.235, 4.333, 23.244], [8.486, 9.255, 25.066], [1.486, 4.011, 25.06], [8.79, 7.868, 20.477], [10.235, 8.111, 24.634], [8.436, 0.556, 21.321], [5.407, 0.485, 21.193], [6.363, 8.632, 20.069], [9.796, 8.416, 15.394], [4.943, 6.041, 21.372], [3.203, 6.943, 20.836], [4.985, 10.701, 23.542], [8.624, 3.067, 20.256], [10.238, 6.863, 23.047], [10.32, 1.568, 20.88], [8.487, 10.703, 23.544], [6.737, 4.337, 23.247], [8.487, 1.569, 25.019], [3.236, 2.864, 24.642], [1.485, 10.701, 23.543], [10.239, 4.333, 23.242], [8.489, 5.449, 23.523], [1.489, 1.568, 25.018], [4.984, 9.253, 25.062], [8.058, 9.478, 19.58], [4.987, 1.567, 25.017], [6.769, 5.47, 19.343], [8.231, 10.46, 15.078], [10.665, 2.609, 19.086], [3.319, 1.449, 19.982], [6.737, 9.591, 23.254], [8.489, 4.012, 25.057], [6.736, 1.619, 23.06], [6.735, 8.109, 24.633], [7.443, 0.852, 18.794], [10.174, 6.466, 20.906], [8.561, 3.086, 15.193], [4.985, 5.449, 23.525], [3.234, 9.588, 23.251], [8.456, 5.608, 21.499], [10.236, 1.614, 23.061], [10.229, 10.162, 19.512], [8.484, 6.814, 24.997], [3.353, 6.839, 18.911], [3.205, 2.76, 21.316], [1.552, 5.734, 21.396], [5.161, 0.459, 17.99], [4.985, 4.01, 25.058], [6.506, 4.469, 17.699], [4.197, 10.201, 19.709], [6.799, 6.741, 20.812], [8.811, 3.574, 17.694], [5.506, 7.237, 12.787], [3.032, 7.615, 13.337], [1.505, 4.677, 15.673], [7.902, 8.474, 17.783], [1.089, 9.591, 20.007], [1.007, 8.12, 20.452], [7.407, 6.147, 16.8], [0.837, 1.752, 13.637], [6.538, 2.301, 16.773], [5.938, 2.702, 19.049], [3.991, 5.325, 12.933], [10.393, 7.005, 12.997], [4.818, 4.967, 17.171], [5.529, 7.812, 17.196], [10.243, 1.696, 16.534], [8.518, 8.995, 14.846], [9.599, 2.974, 16.312], [7.27, 8.19, 15.406], [6.996, 7.614, 16.884], [4.224, 6.725, 13.597], [2.216, 3.417, 15.082], [1.331, 5.696, 14.593], [6.248, 1.526, 18.036], [2.303, 7.81, 16.051], [9.557, 3.635, 19.142], [10.542, 4.226, 16.102], [2.201, 9.793, 19.017]]}, "run_times": ["melt and quench of 2 cells with the learned potential PET-MAD, 64 runs (172 atoms): 2,562 to 6,478 s each on 4 vCPUs (AMD EPYC, Intel Xeon).", "r²SCAN relaxation, 127 runs (172 atoms): 106 to 929 s each on 16 vCPUs (AMD EPYC, Intel Xeon).", "HSE06 single point, 4 runs (172 atoms): 365 to 768 s each on 16 vCPUs (AMD EPYC, Intel Xeon)."]}